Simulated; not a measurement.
{"formula": "PdGa", "space_group": "P2_13", "property": "sound speeds, the Debye temperature, and rough estimates of the thermal conductivity", "method": {"name": "Christoffel's equation for sound, starting from the crystal as relaxed in PBE+D3", "program": "dft", "run_in": "PBE+D3", "by_quantity": ["Debye temperature, longitudinal speed of sound, transverse speed of sound: PBE+D3, from the elastic constants"], "in_general": "The elastic constants, from strained cells in the ground state's own method, give the speeds and the Debye temperature. Cahill's model gives the conductivity of a glass, and Slack's formula a rough one for the crystal, with no scattering calculated and the anharmonicity guessed from Poisson's ratio. In our test on 51 measured crystals, with r²SCAN's elastic constants, Slack's was typically off by a factor of 2.6, either way. The ground state's own program gives the stresses. Our own scripts fit the elastic constants to them, and apply the published formulas."}, "structure": {"cell": {"a": 4.893}, "sites": [["Pd", "4a", 0.3566, 0.3566, 0.3566], ["Ga", "4a", 0.6565, 0.6565, 0.6565]], "relaxed_in": "PBE+D3", "starting_structure": "a measured one from the Crystallography Open Database"}, "values": {"longitudinal_sound_speed_of_a_polycrystal_in_km/s": 4.79, "shear_sound_speed_of_a_polycrystal_in_km/s": 2.43, "Debye_mean_of_the_sound_speeds_in_km/s": 2.73, "highest_sound_speed_in_any_direction_in_km/s": 4.86, "lowest_sound_speed_in_any_direction_in_km/s": 2.37, "acoustic_impedance_of_a_polycrystal_in_MRayl": 47.9, "Debye_temperature_from_the_elastic_constants_in_K": 332, "least_lattice_thermal_conductivity_at_300_K_by_Cahill's_model_in_W/(m_K)": 0.82, "lattice_thermal_conductivity_at_300_K_by_Slack's_formula_in_W/(m_K)": null}, "notes_on_the_results": {"notes": ["Sound, from the elastic constants by the DFT code's PBE+D3: in a polycrystal 4.79 km/s lengthwise and 2.43 in shear, from a bulk modulus of 151 GPa, a shear modulus of 59.1 GPa and a density of 9.99 g/cm³. Its acoustic impedance is 47.9 MRayl.", "The three waves' speeds in km/s are 4.86, 2.37 and 2.37 along a. Over all directions they range from 2.37 to 4.86.", "Debye temperature: 332 K, from a mean speed of 2.73 km/s, which is over the single crystal's directions and weights the slowest waves most.", "Cahill's model gives 0.82 W/(m K) at 300 K for the conductivity that its lattice would have as a glass, which is roughly the least that it could have.", "In PBE+D3 it is a metal, whose electrons carry and scatter heat, so Slack's estimate is left out."]}, "run_times": {"this_calculation": ["PBE+D3 relaxation in a fixed cell for the elastic constants, 2 runs (8 atoms, 14×14×14 k-mesh, 4 steps): 1.7 to 1.9 min each on 16 vCPUs (AMD EPYC)."]}}